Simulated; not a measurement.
{"formula": "In2Si2O7", "space_group": "C2/m", "property": "point defect", "of": {"defect": "interstitial In"}, "method": {"name": "HSE06 supercell at one k-point, with the atoms held where r²SCAN left them after a search in PBEsol, and corrected for its size", "program": "VASP 6.6.1, with our DFT code for the band gap and the permittivities, and pydefect 0.10.1 for the correction", "known_error": "This sort of defect wasn't checked systematically, but donors' levels deeper than 0.1 eV were 0.3 eV from measured ones on average, and anion vacancies' 0.5 eV."}, "notes": ["Charges from +3 to +1 were calculated, in a supercell of 88 atoms whose images lie 10.3 Å apart. There, at one mean-value k-point, away from Γ, VASP relaxed nine defect structures with PBEsol, and then, with r²SCAN, the best at each charge that the defect held. A relaxation stops, often at its first step in the second functional, once it is predicted to gain under 4 meV more in the first or 8 meV in the second, and that gain is counted. One that runs out of steps may have up to 50 meV left. The size correction (after Kumagai and Oba) uses a static permittivity of 7.6 to 10.3 by axis.", "Only its likeliest places were calculated, so a lower one may have been missed. Only the nearest neighbours are listed, so longer bonds may be left out.", "The remaining notes are on the crystal's structure and ground state.", "The gap in r²SCAN is typically 20 to 30% too narrow, by our tests."], "caution": "Some of these results are doubtful; see the notes after them.", "values": {"host_band_gap_eV": 4.71, "stable_charges": null, "transition_levels": [{"charges": "+3/+1", "above_valence_band_eV": 3.04, "below_conduction_band_eV": 1.67}, {"charges": "+1/0", "above_valence_band_eV": null, "below_conduction_band_eV": null}]}, "structure": {"cell": {"a": 6.65, "b": 8.634, "c": 4.711, "beta": 102.82}, "sites": [["In", "4g", 0, 0.3078, 0], ["Si", "4i", 0.2201, 0, 0.4101], ["O", "2c", 0, 0, 0.5], ["O", "4i", 0.3897, 0, 0.7171], ["O", "8j", 0.2348, 0.1557, 0.2186]], "relaxed_in": "r²SCAN", "starting_structure": "a measured one from the Crystallography Open Database"}, "ground_state": {"method": "r²SCAN", "program": "our DFT code", "energy_above_hull_meV_per_atom": 0, "magnetic_order": "none"}, "notes_on_the_results": {"notes": ["VASP then ran HSE06 on three of the defect's structures and on the perfect cell, with the atoms held. Those are the states that were stable in r²SCAN or might become so, and the hybrid hasn't tested any other charge. The valence-band top is the perfect cell's highest level, moved by r²SCAN's step from its k-point to the true top, and the gap of 4.7 eV is HSE06's by our DFT code.", "The study in r²SCAN has these doubts. No charge more negative than +1 was calculated. The defect may rearrange again to take more carriers, so which of those are stable isn't known. The hybrid ran only on its structures, so a level beside a charge of 0 isn't settled here either.", "As the Fermi level rises through the gap, the defect's charge seems to go from +3 to +1, then 0. (+3/+1) lies 3.04 eV above the valence-band top and 1.67 eV below the conduction-band bottom. It takes more than one electron at once (negative U), and there the charge +2 lies 0.15 eV higher. (+1/0) is shallow: no supercell had that charge, and a hydrogen-like model with a calculated band mass of 0.38 free-electron masses binds it by roughly 0.07 eV. No negative state was found to be stable in the gap.", "Counting from the valence-band top, the study from r²SCAN's energies, in the same gap, has (+3/+1) at 3.02 eV; (+1/0) shallow, about 0.07 eV from the conduction-band bottom by a hydrogen-like model. Not all of that study's levels are settled.", "At a charge of +3, it has 7 O at 2.09 to 2.49 Å, and one In atom has moved 1.1 Å away from it. At a charge of +1, it has 7 O at 2.30 to 2.78 Å, 1 In at 2.64 Å and 1 Si at 2.77 Å, and 2 O atoms have moved 0.8 to 0.9 Å away from it.", "No run was made at a charge of 0, so a deeper state there isn't ruled out. No run was made at a negative charge, since the search stops where PBEsol shows no level of the defect's own for more electrons, so such a state isn't ruled out. No search was made for a distortion that traps its electron on the host's atoms, and one so light is taken to stay free.", "HSE06 often makes so wide a gap too narrow, by a few tenths of an eV or, in the widest, by over 2 eV, so levels may lie further from one edge or both than is given, and one just inside the true gap may be missed."]}, "run_times": {"this_property": ["Our DFT code, r²SCAN single point (11 atoms, 80 k-points): 7 s on 4 vCPUs (AMD EPYC).", "Our DFT code, HSE06 single point with band energies (11 atoms, 48 k-points, bands at 3 k-points): 27 s on 16 vCPUs (AMD EPYC).", "Our DFT code, r²SCAN single point with band energies (11 atoms, 144 k-points, bands at 4 k-points): 11 s on 4 vCPUs (AMD EPYC).", "Our DFT code, r²SCAN DFPT Γ-point phonons, permittivity and Born charges with their ground state (11 atoms, 80 k-points, further k-points of its own for the field's response): 21 s on 16 vCPUs (AMD EPYC).", "pydefect, finite-size charge corrections, 15 runs: 2 to 3 s each on 4 vCPUs, summing to 36 s.", "Its runs, timed or not, include those on the perfect crystal, and the semilocal search for the defect's structures."]}}